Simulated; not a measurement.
{"formula": "NbTcO4", "space_group": "I4_1md", "property": "electric field gradients and quadrupole couplings", "method": {"name": "r²SCAN", "program": "dft", "known_error": "In our tests on 74 crystals, none a known magnet or with a U, 83 quadrupole couplings lay typically 10% from the measured ones, but small ones can be far off, and in four salts with nearly degenerate d orbitals Fe's Mössbauer splittings were mostly 1.6 to 3 times too large."}, "notes": ["The gradients are for atoms at rest. Vzz is the tensor's principal value of largest size. A coupling is the size of eQVzz/h, for the isotope's tabulated quadrupole moment Q (Stone, IAEA, INDC(NDS)-0833, 2021). A site's number counts its element's sites in the structure's order.", "The gradients are those of the magnetic state, whose order, uneven filling of the orbitals or slight distortion can give a site a gradient or an asymmetry that the structure's symmetry forbids. Where it makes a site's atoms differ, the largest is given. An NQR line leaves out the hyperfine field of that order, which would split it.", "The remaining notes are on the crystal's structure and ground state.", "r²SCAN can choose the wrong magnetic order, or give one to a crystal that really has none."], "caution": "The crystal's structure or ground state is in some doubt; see the notes after the results.", "values": {"sites": {"Nb": {"Vzz_1e21_V_per_m2": -7.38, "asymmetry": 0.72, "Vzz_axis": "at right angles to c", "isotope": "93Nb", "quadrupole_coupling_size_MHz": 57.1, "highest_NQR_line_MHz": 9.11}, "Tc": {"Vzz_1e21_V_per_m2": 0.93, "asymmetry": 0.19, "isotope": "99Tc", "quadrupole_coupling_size_MHz": 2.89, "highest_NQR_line_MHz": 0.481}, "O1": {"Vzz_1e21_V_per_m2": 4.63, "asymmetry": 0.39, "isotope": "17O", "quadrupole_coupling_size_MHz": 2.87, "highest_NQR_line_MHz": 0.837}, "O2": {"Vzz_1e21_V_per_m2": 4.1, "asymmetry": 0.78, "isotope": "17O", "quadrupole_coupling_size_MHz": 2.54, "highest_NQR_line_MHz": 0.696}}}, "structure": {"cell": {"a": 6.864, "c": 5.757}, "sites": [["Nb", "4a", 0, 0, 0], ["Tc", "4a", 0, 0, 0.466], ["O", "8b", 0, 0.285, 0.4746], ["O", "8b", 0, 0.2972, 0.9822]], "relaxed_in": "r²SCAN", "starting_structure": "a calculated one from the Alexandria database"}, "ground_state": {"method": "r²SCAN", "program": "dft", "energy_above_hull_meV_per_atom": 8, "magnetic_order": "antiferromagnetic"}, "notes_on_the_results": {"notes": ["By Löwdin's projections, Nb's d orbitals hold 3.14 electrons, and dxy + dx²−y² − (dxz + dyz)/2 − dz² is −0.15, with z along the axis of Vzz. These counts move charge from anions to cations, so they compare only between sites with like neighbours, and to about 0.03 electron. A positive imbalance makes Vzz more positive, but uneven p orbitals, which aren't counted, often outweigh it.", "The remaining notes are on the crystal's structure and ground state.", "Without a U, the gap in r²SCAN of a compound with moments on an open d shell can be several times too narrow."]}, "run_times": {"this_property": ["r²SCAN single point with electric field gradients (12 atoms, 7×7×7 k-mesh, spin-polarised): 29 s on 16 vCPUs (Intel Xeon).", "r²SCAN single point (12 atoms, 7×7×7 k-mesh, spin-polarised): 40 s on 16 vCPUs (Intel Xeon).", "Together these used 18 vCPU-minutes."]}}